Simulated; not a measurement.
{"formula": "AlN", "crystal": "AlN", "space_group": "P6_3mc", "property": "how much a point defect lowers the lattice thermal conductivity", "of": {"defect": "Ta between the atoms", "charge": 5, "unpaired_electrons": 0, "masses_amu": {"Ta": 180.9}, "1e20_per_cm3_as_percent_of_the_atoms": 0.1}, "series": ["Defects between the atoms in AlN, at a charge of +5, as scatterers of heat", "Ta between the atoms in AlN, at each charge, as a scatterer of heat", "Ta between the atoms in different crystals, at a charge of +5, as a scatterer of heat"], "method": {"programs": "VASP 6.6.1 for the forces, phono3py 4.13 for three-phonon scattering and the Boltzmann equation, FourPhonon 1.3 for four-phonon scattering, and our own scripts for the sum over the three lowest branches, isotope scattering (by Tamura's formula), relaxations, force constants and T-matrix", "steps": ["The defect's spin and starting structure were taken from a separate search of ours in VASP, among several structures. ", "It was relaxed in r²SCAN in supercells of 72 and 192 sites, and from r²SCAN's structure in HSE06 and in PBEsol in 72, each at that method's own lattice constants, in a uniform background charge. Since one k-point can distort a defect in the small supercell, r²SCAN relaxed it there with 3 symmetric ones, and the force that one alone then leaves was taken out of the other two methods' relaxations. Its distances and stretching constants are given for the large supercell in r²SCAN, and for the small one in the other two.", "In each of those, force constants were calculated for the guest and its first neighbours, and for any far-moved or spin-bearing atoms and their neighbours, by moves of ±0.02 Å, with symmetry used for equivalent atoms. HSE06 and PBEsol take the change from the small supercell to the large one from r²SCAN. Further out, to about 9 Å, the change in the force constants comes from the defect's strain and the pure crystal's third-order constants.", "Each phonon's rate of scattering is the T-matrix's, which holds to all orders for one defect in an endless crystal (after Mingo and others, 2010). It's averaged over the defect's orientations, multiplied by the concentration, and added to the phonon's other rates. A rate that is given for a frequency is a weighted mean over the phonons within about 12% of it, each scaled to it as the fourth power (or within about 20% and as the square, for the pure crystal's). So near a sharp resonance it can be far from the rate at that very frequency. Mass and bonds interfere, so their separate parts don't add up to the whole. A resonance here is a frequency at which one scattering channel's phase shift rises through an odd multiple of π/2, where that channel scatters as strongly as it can. It may be sharp or very broad, and is counted only if the shift goes on by at least 0.1π before it falls back. The shifts are found with the crystal's spectrum smoothed over about 0.2% of its highest frequency, so a resonance that needs a sharper feature of that spectrum, such as a flat band's edge, isn't counted. In 200 tests on coarser grids of frequencies and wavevectors, 96% gave the same result within 3%. In the others the lowest resonance moved by up to 60%, or was found on only one grid.", "The pure crystal was relaxed in each method, at 0 K and with no thermal expansion. HSE06's was relaxed in r²SCAN with the hybrid's change in the forces and stress added, as found in a supercell of 72 atoms.", "Its harmonic force constants come from moving each atom by ±0.02 Å, in r²SCAN in a supercell of 192 atoms. HSE06's and PBEsol's are those, plus the method's own difference from r²SCAN in 72 atoms. Each supercell has one k-point, away from Γ, and a cutoff of 420 eV. The dipoles' long-range part has VASP's Born charges in PBEsol, and the electronic permittivity in r²SCAN from our DFT code. It's multiplied by 1.01 in HSE06 and 0.92 in PBEsol, as fitted to their distant force constants.", "Its third- and fourth-order constants were fitted to the forces in small, randomly shaken supercells, in r²SCAN and in PBEsol. HSE06 has no fit of its own. It takes r²SCAN's, with the third order multiplied by 0.99, the ratio of the two methods' cubic forces in one shaken supercell.", "The conductivity is the lattice's alone, with three-phonon, four-phonon and natural isotope scattering, and is a mean over directions unless one is named. Relaxation times were summed over a mesh of 10,625 wavevectors, except in the three lowest branches, which our own script summed over 6,000 distinct ones that crowd towards Γ. There the three- and four-phonon rates are interpolated, with the three-phonon ones near Γ calculated on meshes two and four times as fine. For longer waves than were calculated, both are taken to fall as the square of the frequency. What the full solution of the Boltzmann equation adds to the relaxation times' result was taken from a mesh of 2,025 wavevectors, and the tunnelling between branches was added."], "known_error": "This method missed our pass mark against measurements at 300 K. For 11 impurities that give few free carriers, r²SCAN's added thermal resistivity is typically off by a factor of 1.6, either way, where the mark was 1.5. The worst three are off by 2.5 to 3, and the conductivity itself typically by 22%. Of 21 pairs of their samples that differ clearly, 15 are in the right order. A twelfth impurity gave no result. No interstitial is in that check. It's much worse for dopants that give free carriers. For five in Si, 3C-SiC and GaN, the measured added resistivity is typically four times r²SCAN's, and can be far more, probably because the carriers' own scattering is left out. So these values aren't those of a crystal with that many free carriers. The change in the force constants is cut off beyond the nearest atoms, in every method alike. Against r²SCAN's own forces for a frozen sound wave, on ten dopants, that put the bonds' part of the scattering off by about 10% in the middle of the acoustic band, and by a typical factor of 1.5 (2.7 at worst) at the lowest frequencies tested, either way. Against published calculations of 12 defects, r²SCAN's added resistivity is within 40% for nine. For three shallow dopants it's about two to four times smaller than theirs, which we haven't explained."}, "structure": {"host": {"sites_in_r²SCAN": [["Al", "2b", 0.3333, 0.6667, 0.0017], ["N", "2b", 0.3333, 0.6667, 0.3833]], "starting_structure": "a measured one from the Crystallography Open Database"}, "the_guest's_place_in_r²SCAN_as_fractions_of_the_cell": [0.0, 0.0, 0.194], "nearby_atoms_in_r²SCAN_in_Å_from_the_guest_with_x_along_a_and_y_in_the_plane_of_a_and_b": [["Ta", 0.0, 0.0, 0.0], ["N", -1.46, -0.84, 1.0], ["N", 1.46, -0.84, 1.0], ["N", 0.0, 1.68, 1.0], ["N", 0.0, -1.72, -1.61], ["N", -1.49, 0.86, -1.61], ["N", 1.49, 0.86, -1.61], ["Al", 0.0, -1.96, 1.76], ["Al", -1.7, 0.98, 1.76], ["Al", 1.7, 0.98, 1.76], ["Al", -1.69, -0.98, -1.86], ["Al", 1.69, -0.98, -1.86], ["Al", 0.0, 1.96, -1.86]]}, "notes": {"on all the methods": ["These values are for this defect alone, spread at random, with no clusters or precipitates. The higher concentrations may be far more than the crystal can dissolve.", "A charged defect comes with free carriers or with other defects that balance its charge, and their own scattering is left out, as is any heat that carriers conduct. For a shallow dopant, the free carriers can scatter more than the dopant does.", "The charge's pull on the ions is included only within the supercell. In 16 tests in r²SCAN, carrying it on to 11 Å by Coulomb's law typically raised the added resistivity by about 10% (from −4 to +21%), so it's probably a little low here, unless other charges screen that pull. The rates at the lowest frequencies typically rose by half, and at most nearly threefold, while some others fell. In 56 more tests it moved the lowest resonance by over 10% in about a tenth, and at most by a factor of two.", "Spin–orbit coupling is left out.", "In r²SCAN, the added resistivity at 1e20 per cm³ changes by 2.7% without the finest mesh of wavevectors, by relaxation times.", "The pure crystal's own force constants and scattering rates were calculated once beforehand, in 203 core-hours, which the runs below leave out.", "VASP prints its BRMIX warning once in a charged cell's first, rough run, since that starts from neutral atoms' density. That one is harmless."]}, "run_times": ["r²SCAN relaxation in VASP, 3 runs (73 to 193 atoms): 255 to 1,535 s each on 32 vCPUs (AMD EPYC, Intel Xeon).", "r²SCAN relaxation in VASP (73 atoms): 55 s on 16 vCPUs (AMD EPYC).", "r²SCAN force constants in VASP (73 atoms): 1,684 s on 16 vCPUs (AMD EPYC).", "the change in the force constants, and the supercell's stability, 4 runs: 1 to 2 s each on 4 vCPUs (AMD EPYC, Intel Xeon).", "r²SCAN force constants in VASP, 4 runs (193 atoms): 1,590 to 2,440 s each on 32 vCPUs (AMD EPYC).", "the T-matrix, and the Boltzmann equation in phono3py, 3 runs: 293 to 348 s each on 16 vCPUs (AMD EPYC, Intel Xeon).", "the scattering's phase shifts, for any resonances, 3 runs: 70 to 81 s each on 16 vCPUs (Intel Xeon).", "HSE06 relaxation in VASP (73 atoms): 470 s on 16 vCPUs (Intel Xeon).", "HSE06 force constants in VASP, 2 runs (73 atoms): 1,049 to 2,280 s each on 16 vCPUs (AMD EPYC).", "PBEsol relaxation in VASP (73 atoms): 135 s on 16 vCPUs (AMD EPYC).", "PBEsol force constants in VASP (73 atoms): 602 s on 16 vCPUs (AMD EPYC)."]}